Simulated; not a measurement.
{"material": "amorphous Sc₀.₇Ta₀.₃O₁.₈ on GaN", "family": "amorphous insulators on GaN and silicon carbide", "design": {"channel": "GaN", "host": "Sc", "guest": "Ta", "share": 0.3, "nitrogen": 0}, "what": "one cell of amorphous Sc₀.₇Ta₀.₃O₁.₈", "formula": "Sc25Ta11O65", "method": "Quenched from the melt with the learned potential PET-MAD, which also gave the vibrations, and relaxed with its cell in r²SCAN (our DFT code). The gap with vibrations is from one snapshot, so its difference from the gap at rest is noisy. A gap is at Γ. It passes over one filled level for every 20 anions, and up to as many empty ones that are spread over fewer than ten atoms. The number of empty levels that are passed over is 0 in r²SCAN, 0 in HSE06, and in dielectric-dependent PBE0 0 at rest and 1 in the snapshot. So those four gaps may not all end on the same level. With no empty level passed over in each, and the same filled ones, the gaps would be 3.94, 5.06, 5.70 and 5.25 eV. Our DFT code is version 0.2.0, and VASP is version 6.6.1, in our patched build r10. PET-MAD gives forces in two ways, as the gradient of its energy and by a quicker direct prediction, which needn't agree with it. This cell was quenched with the gradient, and the glasses in the method's own check against measurements with the direct forces. The optical permittivity is from r²SCAN in VASP.", "check_against_measurements": {"summary": "Barriers for holes were compared with 18 photoemission values from three groups, mostly of simple oxides on GaN. A change of insulator within one group's values was 0.63 eV off, against 1.03 eV for predicting no change, but among the metal oxides alone it was hardly better than predicting no change. Barriers for electrons failed the same check (1.6 eV off, no better than no change), and oxynitrides, the interface's own dipole and the other properties are unchecked.", "properties": {"barrier for holes": {"bar": "missed, with an error in a change of 0.63 eV, where 0.5 was allowed and predicting no change gives 1.03", "least_change_taken_as_resolved": "0.65 eV"}}, "failed": {"barrier for electrons": "an error in a change of 1.63 eV, against a bar of 0.50 and 1.60 for predicting no change"}}, "known_limit": "Against 12 measured cases on GaN and SiC, ten of this method's conduction edges were within about 0.8 eV, as often high as low. MgO's was about 3 eV too low, and that of an oxide of Al and Ti 1.5 eV too high. So a change in the barrier for electrons between insulators was no better than predicting none.", "caveats": ["By our own rule, a cell is partly crystallised if its cations' strongest Bragg peak is over half a perfect crystal's. Glassy ones have 0.15 to 0.4 of it, and some lie between.", "The hybrid's gaps of these glasses can miss those of real films by about 2 eV either way. Silica's is 9.9 eV against a measured 8.9 (Afanas'ev and Stesmans, 2000), and MgO's barriers on GaN are 2.3 eV for holes and 0.1 for electrons, against a measured 1.2 and 2.8 (Supardan and colleagues, 2019)."], "quench_ps": 13.8, "partly_crystallised": false, "density_g_cm3": 5.41, "optical_permittivity_zz": 4.233, "gap_ev": {"r2scan": 3.943, "hse06": 5.059, "dielectric_dependent_pbe0": 5.699, "dielectric_dependent_pbe0_with_vibrations": 5.465}, "cations": {"Sc": {"anions_around": 6.0, "median_bond_angstrom": 2.114}, "Ta": {"anions_around": 6.091, "median_bond_angstrom": 1.985}}, "largest_force_left_ev_angstrom": 0.069, "structure_from_learned_potential": {"lattice_angstrom": [[10.848, 0.0, 0.0], [0.0, 10.848, 0.0], [0.0, 0.0, 10.848]], "sites_fractional": [["Sc", 0.5741, 0.3887, 0.4692], ["Ta", 0.3008, 0.408, 0.3535], ["Sc", 0.2982, 0.6189, 0.811], ["O", 0.3482, 0.4324, 0.8419], ["Ta", 0.7378, 0.8339, 0.5585], ["O", 0.4023, 0.323, 0.5064], ["O", 0.768, 0.9153, 0.1343], ["Sc", 0.5564, 0.0848, 0.7719], ["O", 0.8805, 0.6292, 0.2532], ["O", 0.1278, 0.3111, 0.8719], ["O", 0.3874, 0.0676, 0.3828], ["Sc", 0.0227, 0.4631, 0.5526], ["O", 0.583, 0.9819, 0.2646], ["O", 0.7585, 0.7887, 0.3859], ["O", 0.5725, 0.1864, 0.143], ["Sc", 0.0225, 0.517, 0.1935], ["O", 0.7727, 0.6944, 0.9595], ["Sc", 0.5967, 0.6489, 0.9967], ["Sc", 0.2918, 0.4205, 0.6306], ["Sc", 0.4423, 0.6827, 0.5388], ["O", 0.5751, 0.459, 0.999], ["Ta", 0.8256, 0.2956, 0.352], ["O", 0.6459, 0.9861, 0.9065], ["O", 0.368, 0.7848, 0.3018], ["O", 0.2118, 0.0314, 0.6688], ["O", 0.8475, 0.3644, 0.5183], ["O", 0.4344, 0.0248, 0.0565], ["Ta", 0.9011, 0.2559, 0.0292], ["Sc", 0.9421, 0.0493, 0.5357], ["O", 0.6233, 0.6477, 0.189], ["Ta", 0.3103, 0.2687, 0.9026], ["Sc", 0.1086, 0.0295, 0.0391], ["Sc", 0.0872, 0.1747, 0.3044], ["O", 0.9048, 0.1408, 0.3729], ["O", 0.544, 0.8335, 0.063], ["O", 0.6475, 0.587, 0.8023], ["Sc", 0.0403, 0.4749, 0.8576], ["Sc", 0.581, 0.0594, 0.4395], ["O", 0.2248, 0.8652, 0.0081], ["Sc", 0.5375, 0.8064, 0.2472], ["O", 0.0522, 0.6089, 0.4477], ["O", 0.479, 0.236, 0.8453], ["Sc", 0.9549, 0.7502, 0.3899], ["O", 0.018, 0.1701, 0.1309], ["O", 0.5668, 0.8326, 0.5447], ["O", 0.9769, 0.4228, 0.043], ["O", 0.1926, 0.7751, 0.7861], ["Ta", 0.093, 0.751, 0.9428], ["Sc", 0.2181, 0.6774, 0.367], ["O", 0.9764, 0.8894, 0.9758], ["O", 0.9834, 0.3659, 0.3102], ["O", 0.1704, 0.5868, 0.9403], ["O", 0.7801, 0.1216, 0.0177], ["O", 0.3231, 0.5549, 0.4629], ["Ta", 0.6381, 0.0225, 0.0851], ["O", 0.2081, 0.0419, 0.1994], ["O", 0.1701, 0.3708, 0.4879], ["Sc", 0.6016, 0.3657, 0.1572], ["Sc", 0.3832, 0.1444, 0.1969], ["O", 0.8372, 0.3267, 0.8735], ["O", 0.6451, 0.3638, 0.6665], ["O", 0.7778, 0.8334, 0.7416], ["O", 0.1263, 0.0581, 0.4477], ["O", 0.7543, 0.1421, 0.7371], ["O", 0.0321, 0.6863, 0.0937], ["O", 0.144, 0.511, 0.6964], ["O", 0.8923, 0.4849, 0.7223], ["Sc", 0.8381, 0.0045, 0.8596], ["O", 0.6616, 0.2228, 0.4156], ["Sc", 0.5382, 0.4329, 0.8142], ["Sc", 0.2449, 0.9369, 0.3509], ["O", 0.9928, 0.0033, 0.7198], ["Sc", 0.3239, 0.1388, 0.5515], ["O", 0.2566, 0.2451, 0.6995], ["Sc", 0.8569, 0.7621, 0.1033], ["O", 0.4947, 0.0942, 0.6007], ["O", 0.9833, 0.127, 0.9075], ["O", 0.9718, 0.6737, 0.8334], ["Ta", 0.8045, 0.6525, 0.7691], ["O", 0.9566, 0.8637, 0.5354], ["O", 0.5739, 0.5798, 0.4628], ["Ta", 0.3974, 0.8816, 0.957], ["O", 0.2063, 0.5195, 0.2523], ["O", 0.2618, 0.8006, 0.518], ["O", 0.6992, 0.4275, 0.3214], ["O", 0.4627, 0.3928, 0.2863], ["O", 0.7535, 0.0052, 0.5279], ["O", 0.2499, 0.2564, 0.2895], ["O", 0.1029, 0.8158, 0.3112], ["Sc", 0.1359, 0.8675, 0.6357], ["O", 0.7994, 0.6616, 0.5891], ["O", 0.2221, 0.1031, 0.9071], ["Sc", 0.7124, 0.608, 0.3415], ["O", 0.3359, 0.2772, 0.0664], ["O", 0.9828, 0.2356, 0.6593], ["O", 0.7934, 0.2991, 0.1654], ["Ta", 0.1048, 0.1455, 0.7633], ["O", 0.423, 0.5662, 0.6797], ["O", 0.4237, 0.7049, 0.9196], ["Ta", 0.8086, 0.3068, 0.7012], ["O", 0.4247, 0.9487, 0.8075]]}, "structure_after_r2scan": {"lattice_angstrom": [[10.661, 0.076, 0.046], [0.076, 10.998, 0.237], [0.046, 0.237, 10.882]], "sites_fractional": [["Sc", 0.5729, 0.3896, 0.4678], ["Ta", 0.2922, 0.4054, 0.356], ["Sc", 0.3083, 0.6233, 0.8165], ["O", 0.3725, 0.4311, 0.8355], ["Ta", 0.7386, 0.83, 0.5528], ["O", 0.4009, 0.3261, 0.5078], ["O", 0.7666, 0.9059, 0.1351], ["Sc", 0.557, 0.0773, 0.7701], ["O", 0.9007, 0.6167, 0.2708], ["O", 0.1341, 0.3179, 0.8726], ["O", 0.387, 0.0678, 0.3839], ["Sc", 0.0238, 0.473, 0.5632], ["O", 0.5853, 0.98, 0.2668], ["O", 0.7629, 0.7847, 0.3794], ["O", 0.5671, 0.1799, 0.1435], ["Sc", 0.0238, 0.5115, 0.176], ["O", 0.7663, 0.6924, 0.9549], ["Sc", 0.5929, 0.6427, 0.0035], ["Sc", 0.3022, 0.4365, 0.6298], ["Sc", 0.4349, 0.6949, 0.5177], ["O", 0.5763, 0.4573, 0.0205], ["Ta", 0.8306, 0.3028, 0.3539], ["O", 0.6513, 0.9832, 0.9074], ["O", 0.3864, 0.7754, 0.3178], ["O", 0.2167, 0.042, 0.6655], ["O", 0.8481, 0.3782, 0.5125], ["O", 0.4332, 0.022, 0.0584], ["Ta", 0.8883, 0.2547, 0.0256], ["Sc", 0.935, 0.0467, 0.5378], ["O", 0.6611, 0.6569, 0.1895], ["Ta", 0.3128, 0.2722, 0.8997], ["Sc", 0.1078, 0.0296, 0.0375], ["Sc", 0.084, 0.1656, 0.2971], ["O", 0.9041, 0.1463, 0.3784], ["O", 0.5422, 0.83, 0.0734], ["O", 0.6428, 0.5731, 0.8094], ["Sc", 0.0487, 0.4838, 0.858], ["Sc", 0.5814, 0.0611, 0.4362], ["O", 0.2209, 0.8602, 0.0119], ["Sc", 0.5628, 0.8039, 0.261], ["O", 0.0641, 0.6207, 0.4621], ["O", 0.486, 0.2227, 0.8535], ["Sc", 0.9644, 0.7544, 0.39], ["O", 0.0103, 0.1665, 0.1242], ["O", 0.5659, 0.8359, 0.5239], ["O", 0.9599, 0.4191, 0.0265], ["O", 0.1914, 0.7781, 0.7853], ["Ta", 0.0853, 0.7557, 0.9372], ["Sc", 0.2213, 0.6741, 0.3519], ["O", 0.9817, 0.9019, 0.9592], ["O", 0.9898, 0.3593, 0.2942], ["O", 0.1709, 0.5903, 0.9457], ["O", 0.7767, 0.1165, 0.021], ["O", 0.325, 0.5528, 0.4524], ["Ta", 0.6346, 0.0179, 0.0865], ["O", 0.207, 0.0433, 0.1985], ["O", 0.1682, 0.3787, 0.4937], ["Sc", 0.6001, 0.3535, 0.1713], ["Sc", 0.3778, 0.1428, 0.1949], ["O", 0.7738, 0.3233, 0.8768], ["O", 0.6425, 0.3624, 0.6599], ["O", 0.7611, 0.8231, 0.7334], ["O", 0.119, 0.0449, 0.4462], ["O", 0.7621, 0.1392, 0.7266], ["O", 0.0094, 0.683, 0.0808], ["O", 0.1481, 0.5137, 0.6998], ["O", 0.8909, 0.478, 0.7351], ["Sc", 0.8419, 0.0106, 0.8616], ["O", 0.6609, 0.227, 0.4106], ["Sc", 0.5724, 0.4015, 0.8464], ["Sc", 0.2497, 0.9336, 0.3583], ["O", 0.9964, 0.012, 0.717], ["Sc", 0.3268, 0.1484, 0.5488], ["O", 0.2619, 0.252, 0.701], ["Sc", 0.8294, 0.74, 0.1178], ["O", 0.4969, 0.0969, 0.5988], ["O", 0.9761, 0.1442, 0.8984], ["O", 0.9689, 0.6759, 0.8269], ["Ta", 0.7974, 0.6482, 0.7716], ["O", 0.9507, 0.8629, 0.5369], ["O", 0.575, 0.5793, 0.4588], ["Ta", 0.3966, 0.88, 0.9653], ["O", 0.2015, 0.5205, 0.2474], ["O", 0.2573, 0.8094, 0.5131], ["O", 0.7004, 0.4305, 0.3157], ["O", 0.4584, 0.3916, 0.2894], ["O", 0.7493, 0.0009, 0.5228], ["O", 0.2459, 0.253, 0.2989], ["O", 0.1105, 0.8162, 0.2992], ["Sc", 0.139, 0.8785, 0.6347], ["O", 0.7984, 0.6562, 0.5885], ["O", 0.2211, 0.1055, 0.9059], ["Sc", 0.7305, 0.5993, 0.3598], ["O", 0.33, 0.2777, 0.0648], ["O", 0.9862, 0.2521, 0.6623], ["O", 0.7908, 0.2911, 0.1686], ["Ta", 0.1095, 0.1546, 0.7594], ["O", 0.4015, 0.5957, 0.666], ["O", 0.4247, 0.7069, 0.9291], ["Ta", 0.8057, 0.308, 0.7031], ["O", 0.4252, 0.9467, 0.8132]]}, "run_times": ["r²SCAN and HSE06 on the channel's crystal in our DFT code (4 atoms): 11 s on 16 vCPUs (Intel Xeon).", "melt and quench of the insulator on the channel with PET-MAD, 10 runs (289 atoms): 816 to 2,379 s each on 16 vCPUs (AMD EPYC, Intel Xeon).", "r²SCAN relaxation of the stack in our DFT code, 10 runs (379 atoms): 328 to 994 s each on 16 vCPUs (AMD EPYC, Intel Xeon).", "melt, quench and vibrations of the glass with PET-MAD, on its energy's gradient, 6 runs (101 atoms): 2,074 to 4,147 s each on 4 vCPUs (AMD EPYC, Intel Xeon).", "r²SCAN relaxation of the glass in our DFT code, 6 runs (101 atoms): 94 to 282 s each on 16 vCPUs (AMD EPYC, Intel Xeon).", "levels of the glass in our DFT code, once with HSE06 and twice with dielectric-dependent PBE0, 6 runs (101 atoms): 212 to 426 s each on 16 vCPUs (AMD EPYC, Intel Xeon)."]}